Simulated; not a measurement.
{"formula": "Zn2Fe(PO4)2", "space_group": "P-1", "property": "magnetic ground state among collinear orders", "method": {"name": "r²SCAN+U (U = 2.5 eV on Fe)", "program": "dft", "known_error": "On oxides and halides with a U in our tests, it told rightly whether a magnet has a net moment or is an antiferromagnet in 158 of 184, missed measured ordered moments by 0.3 μB on average, and gave an order to 10 of 11 that really have none. Its competing phases and elements may have used one too. Put on one zero, their energies agreed within 0.13 meV per atom in nine of ten, but about one magnetic run in fifty ended in another state."}, "notes": ["The moments are spins alone, and a site's is that within a sphere whose radius is about 0.4 of its atom's shortest bond.", "The crystal's structure is within 0.1 Å of space group P-3.", "In our tests on oxides, the gap in r²SCAN with a U missed measured ones by 0.5 eV on average, and was about as often too wide as too narrow.", "With a U, an order of the d orbitals can distort a crystal far more than it really does."], "caution": "Some of these results are doubtful; see the notes after them.", "values": {"magnetic_order": "ferromagnetic", "kind_of_order_is_decided_in_this_method": false, "net_moment_μB_per_formula_unit": 4.0, "magnetisation_T": 0.3, "site_moments_μB": {"Fe": 3.54}, "list_of_orders": [{"order": "spins opposed in all of the Fe–Fe pairs at 5.00 Å, none at 5.04 Å and all at 7.17 Å", "energy_meV_per_magnetic_atom": -0.1}, {"order": "spins opposed in all of the Fe–Fe pairs at 5.00 Å, none at 5.04 Å and none at 7.17 Å", "energy_meV_per_magnetic_atom": 0.0}, {"order": "spins opposed in none of the Fe–Fe pairs at 5.00 Å, none at 5.04 Å and all at 7.17 Å", "energy_meV_per_magnetic_atom": 0.0}, {"order": "spins opposed in none of the Fe–Fe pairs at 5.00 Å, all at 5.04 Å and none at 7.17 Å", "energy_meV_per_magnetic_atom": 0.0}, {"order": "parallel spins", "energy_meV_per_magnetic_atom": 0}]}, "structure": {"cell": {"a": 5.003, "b": 5.038, "c": 7.174, "alpha": 89.74, "beta": 89.59, "gamma": 60.46}, "sites": [["Zn", "2i", 0.3335, 0.3309, 0.7214], ["Fe", "1a", 0, 0, 0], ["P", "2i", 0.333, 0.3332, 0.2501], ["O", "2i", 0.0462, 0.3256, 0.1752], ["O", "2i", 0.327, 0.6257, 0.1753], ["O", "2i", 0.3335, 0.33, 0.459], ["O", "2i", 0.3732, 0.9501, 0.8259]], "relaxed_in": "r²SCAN+U (U = 2.5 eV on Fe)", "starting_structure": "a calculated one, made by putting other elements into a structure from the Materials Project or the Crystallography Open Database and relaxing it with the learned potential PET-OMat"}, "ground_state": {"method": "r²SCAN+U", "program": "dft", "energy_above_hull_meV_per_atom": 5}, "notes_on_the_results": {"notes": ["By their coarse meshes of k-points, the list's energies can be several meV off.", "The lowest orders that were compared lie within 1 meV per magnetic atom of each other, so in this method the crystal would order only below about 10 K, if at all, unless other pairs of spins couple more strongly.", "The crystal's relaxation began in space group P-3 with 13 atoms in the primitive cell, and didn't keep that symmetry.", "The magnetic order is undecided, since the lowest states are too close to rank with confidence. One of them has opposed spins and no net moment, and the values are for another.", "No state is clearly lower than this one, of those found from nine collinear starts. The list's distances and energies, per Fe, are from rougher runs with fewer k-points, on the structure relaxed from parallel spins. With the full k-points, and relaxed only where that promised a gain, the best other state lies 0.1 meV per Fe lower. That is so slight that parallel spins are shown by convention. The gap depends on the order: in r²SCAN+U and on the same k-points, another state, with opposed spins and no net moment, has a gap that is 0.10 eV wider. The list leaves out further states, from 0.0 up.", "The electrons with a U may settle in several states, and this is the lowest that a search found in this cell. The orbitals with a U have less symmetry than the starting structure, and the atoms were free to follow. A run that starts from free atoms' orbitals, with high parallel spins, ends instead in a metal. That lies 65 meV per atom above the lowest state that a search of the orbitals finds, with both on a starting guess that a learned potential had relaxed and DFT hadn't."]}}